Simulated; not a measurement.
{"formula": "Sc10Sn3As3", "space_group": "P-62m", "property": "relaxed structure and formation energy", "method": {"name": "r²SCAN", "program": "dft", "known_error": "On alloys and other crystals with few anions or none in our tests, it missed measured formation enthalpies by 0.05 eV per atom and volumes by 1.5% on average. Its competing phases and elements may have used any of our builds. Put on one zero, their energies agreed within 0.13 meV per atom in nine of ten, but about one magnetic run in fifty ended in another state."}, "notes": ["A learned potential took the relaxation's first steps, and DFT finished it. No distortion of lower symmetry was looked for, except any that an order of spins or orbitals brings, so the crystal may be unstable against one.", "The values with spin–orbit coupling rest on a further run, with no atom moved and the spins started along c. All the others leave it out.", "The hull is built from a list of measured and predicted phases of these elements, in the same method. Most of those were relaxed by a learned potential and then loosely by DFT, which in a few left the potential's cell as it was.", "In our tests the cohesive energies of 22 transition metals missed by 0.4 eV per atom on average, and a compound carries its elements' errors in proportion.", "The states at the Fermi level are averaged over about 0.1 eV.", "A label such as Sc1 counts that element's sites, in the structure's order.", "Our list of phases has no other structure of this formula, so none was compared.", "r²SCAN puts grey tin, the reference for Sn, about 0.1 eV per atom too far below white tin, the metal (against the real difference in Mehl et al., arXiv:2010.07168). So a metal's formation energy can be about 0.1 eV too high for each Sn atom, as our fit to measured intermetallics also finds, with a wide scatter. That changes its energy above the hull only where elemental Sn is a competing phase."], "caution": "Some of these results are doubtful; see the notes after them.", "structure": {"cell": {"a": 8.185, "c": 5.909}, "sites": [["Sc", "3f", 0.2403, 0, 0], ["Sc", "3g", 0.7564, 0, 0.5], ["Sc", "4h", "1/3", "2/3", 0.2596], ["Sn", "3f", 0.6064, 0, 0], ["As", "3g", 0.3838, 0, 0.5]], "relaxed_in": "r²SCAN", "before_relaxation": {"source": "a guess, made by putting other elements into a known structure and scaling its cell", "space_group": "P-62m", "cell": {"a": 8.146, "c": 5.946}, "sites": [["Sc", "3f", 0.2437, 0, 0], ["Sc", "3g", 0.7557, 0, 0.5], ["Sc", "4h", "1/3", "2/3", 0.2499], ["Sn", "3f", 0.6094, 0, 0], ["As", "3g", 0.3894, 0, 0.5]]}}, "values": {"formation_energy_eV_per_atom": -0.95, "energy_above_hull_meV_per_atom": 48, "cohesive_energy_eV_per_atom": 4.62, "band_gap_eV": 0.0, "states_at_fermi_level_per_eV_per_atom": 0.63, "unenhanced_sommerfeld_coefficient_mJ_per_K2_per_mol_of_atoms": 1.5, "density_g_per_cm3": 4.99, "volume_Å3_per_atom": 21.43, "magnetic_order": "antiferromagnetic", "kind_of_order_is_decided_in_this_method": true, "net_moment_μB_per_formula_unit": 0.0, "formation_energy_with_spin_orbit_eV_per_atom": -0.951, "band_gap_with_spin_orbit_eV": 0.0, "states_at_fermi_level_with_spin_orbit_per_eV_per_atom": 0.63, "dimensions_of_bonding": 3, "is_polar": false, "nearest_neighbours_Å": {"Sc–As": 2.75, "Sc–Sn": 2.81, "Sc–Sc": 2.84}, "neighbours": {"Sc1": "3 Sn (2 at 2.81 and 1 at 3.00 Å), 2 As at 3.18 Å and 10 Sc (2 at 3.41, 4 at 3.53 and 4 at 3.56 Å)", "Sc2": "3 As (2 at 2.75 and 1 at 3.05 Å), 2 Sn at 3.20 Å and 10 Sc (2 at 3.45, 4 at 3.46 and 4 at 3.56 Å)", "Sc3": "8 Sc (2 at 2.84 to 3.07 and 6 at 3.46 to 3.53 Å), 3 As at 2.92 Å and 3 Sn at 2.95 Å", "Sn": "9 Sc at 2.81 to 3.20 Å", "As": "9 Sc at 2.75 to 3.18 Å"}, "lowest_mixture_of_other_formulas": [{"formula": "Sc5As3", "space_group": "Pnma", "share_of_atoms": 0.5, "formation_energy_eV_per_atom": -1.244, "structure_is_from": "the Materials Project"}, {"formula": "Sc5Sn3", "space_group": "P6_3/mcm", "share_of_atoms": 0.5, "formation_energy_eV_per_atom": -0.753, "structure_is_from": "the Materials Project"}], "energy_above_that_mixture_meV_per_atom": 48}, "notes_on_the_results": {"notes": ["Through its 2 As, Sc1 shares corners with 16 Sc (Sc–As–Sc 71 to 137°). Through its 3 As, Sc2 shares edges with 4 Sc, and corners with 16 Sc (Sc–As–Sc 73 to 141°). Through its 3 As, Sc3 shares a face with 1 Sc, edges with 3 Sc, and corners with 15 Sc (Sc–As–Sc 71 to 142°). That count leaves out Sn.", "The formation energy is relative to hcp Sc (ferromagnetic in r²SCAN, unlike the real metal; the moments lower that metal by about 40 meV per Sc atom), grey Sn and black As (not its usual form).", "Only some starts reach its moments, and DFT often gives such a metal moments that the real one lacks, so this one's may not be real."]}, "run_times": {"relaxation_and_ground_state": ["The learned potential PET-MAD, first guess at the structure, which DFT may not use (16 atoms): 13 s on 4 vCPUs (AMD EPYC).", "r²SCAN single point, 3 runs (16 atoms): from 18 s (175 k-points, light settings) to 49 s (36 k-points, spin-polarised) on 4 vCPUs, summing to 1.7 min.", "r²SCAN single point, 23 runs (spin-polarised): from 13 s (16 atoms, 175 k-points, light settings) to 4.7 min (32 atoms, 144 k-points, light settings) on 16 vCPUs, summing to 32 min.", "r²SCAN relaxation, 2 runs (16 atoms, 175 k-points): 13 s (4 steps) and 39 s (spin-polarised, 5 steps) on 16 vCPUs (AMD EPYC).", "r²SCAN single point with band energies (16 atoms, 324 k-points, bands at 96 k-points, spin-polarised): 58 s on 16 vCPUs (AMD EPYC).", "r²SCAN single point with density of states (16 atoms, 80 k-points, 640-point k-mesh for the density of states, spin-polarised): 23 s on 16 vCPUs (AMD EPYC).", "r²SCAN+SOC single point with density of states (16 atoms, 80 k-points, 640-point k-mesh for the density of states): 66 s on 16 vCPUs (AMD EPYC).", "Together these used 9.7 vCPU-hours."]}}